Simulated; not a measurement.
{"formula": "CsAcMo2O8", "space_group": "P-3m1", "property": "refractive index and optical absorption", "method": {"name": "r²SCAN by independent particles, moved to HSE06's gap, without excitons, local fields, phonons or spin–orbit coupling", "program": "dft", "known_error": "In our tests on 54 crystals with direct gaps over 1.2 eV, it missed the refractive index measured below the gap by 3% on average, while Abbe numbers were about a quarter too high, and absorption near the edge was often only half the measured."}, "notes": ["The onsets share the error of HSE06's gap. In our tests on 35 oxides of early transition metals to which it gave over 4 eV, HSE06's gap was always wider than the measured one, mostly an edge of absorption, by 1.0 eV on average.", "The remaining notes are on the crystal's structure and ground state.", "In a wide-gap oxide of Ti, V, Nb, Ta, Mo or W, the gap in r²SCAN is typically 0 to 15% below the measured edge of absorption, by our tests."], "caution": "Some of these results are doubtful; see the notes after them.", "structure": {"cell": {"a": 6.225, "c": 8.456}, "sites": [["Cs", "1a", 0, 0, 0], ["Ac", "1b", 0, 0, 0.5], ["Mo", "2d", "1/3", "2/3", 0.2424], ["O", "2d", "1/3", "2/3", 0.0388], ["O", "6i", 0.1772, 0.8228, 0.3121]], "relaxed_in": "r²SCAN", "starting_structure": "a calculated one from the Alexandria database"}, "values": {"refractive_index_at_long_wavelengths": 1.73, "electronic_permittivity": 2.99, "refractive_index_at_589_nm": 1.76, "refractive_index_at_589_nm_by_polarisation": {"across c": 1.75, "along c": 1.79}, "birefringence_at_long_wavelengths": 0.04, "birefringence_at_589_nm": 0.042, "abbe_number": 33, "onset_of_direct_absorption_at_1_per_μm_eV": 5.84, "onset_above_band_gap_eV": 0.03, "onset_of_direct_absorption_at_10_per_μm_eV": 5.97, "direct_absorption_at_589_nm_per_μm": 0, "efficiency_of_an_ideal_solar_cell_0.5_μm_thick_by_direct_absorption_percent": 0.0}, "ground_state": {"method": "r²SCAN", "program": "dft", "energy_above_hull_meV_per_atom": 44, "magnetic_order": "none"}, "notes_on_the_results": {"notes": ["Every transition is moved up by 1.06 eV, which makes the least direct gap 5.84 eV, as in HSE06. The band gap in HSE06 is 5.81 eV, and without phonons nothing is absorbed between the two.", "The transition across r²SCAN's least direct gap, at Γ, is allowed: its Kane energy 2|p|²/m is 1.10 eV, as a mean over polarisations (0.87 across c and 1.6 along c). Several states lie at each end, and the Kane energy is summed over those at one end.", "Up to 13 eV, the mean ε₂, smoothed by 0.1 eV, has peaks of 5.9 at 6.3 eV, 3.1 at 8.1 eV, 4.3 at 8.7 eV and 3.0 at 10.8 eV.", "Spin–orbit coupling, which is left out, narrows the least direct gap by 0.08 eV, and may move the onsets by as much.", "The remaining notes are on the crystal's structure and ground state.", "The crystal lies 44 meV per atom above another structure of this formula, one built by analogy with a form of CsPrMo₂O₈, in space group Pccm."]}, "run_times": {"this_property": ["HSE06 single point with band energies (12 atoms, 18 k-points, bands at 2 k-points): 13 s on 16 vCPUs (AMD EPYC).", "r²SCAN single point with independent-particle optics, 2 runs (12 atoms, 72 k-points): 33 s (1 k-point for the optics, 53 empty bands) and 12 min (75 empty bands, k·p interpolation between the k-points) on 4 vCPUs (Intel Xeon).", "Together these used 53 vCPU-minutes."]}}